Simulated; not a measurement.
{"formula": "MnAs2O4", "space_group": "P4_2/mbc", "property": "phonon spectrum", "method": {"name": "harmonic phonons by finite displacements in r²SCAN+U", "program": "The DFT code for the forces and phonopy 4.13 for the interpolation, with our own scripts for the force constants and sums", "known_error": "In our tests of r²SCAN on magnetic insulators, mostly with a U, the highest optical frequency at Γ, without any longitudinal shift, was typically 1% from the measured one and at worst 35% (17 crystals), and the entropy, which lacks the spins' part, up to 22% too low (4)."}, "notes": ["The force constants are from frozen waves at 6 distinct wavevectors, on a superlattice that is at least 11 Å across.", "The LO–TO splitting is from Born charges and ε∞ found by perturbation theory with PBEsol+U, on the crystal as relaxed in PBEsol+U, with a U of 3.9 eV on Mn, so the longitudinal modes and the highest frequency are less sure than the rest.", "The sums over the modes are given whether or not the crystal survives to each temperature, and leave out anharmonicity, thermal expansion and the spins' part.", "An instability between the calculated wavevectors could be missed, as could a weak one to a uniform strain.", "The Debye temperature is that of a Debye spectrum with the same mean frequency, and can lie far from the usual one, which rests on the sound waves.", "The dispersion's lines are in the reciprocal axes of the conventional cell, and run from Γ up to the wave that doubles the primitive cell. A point with * is interpolated, which is least sure for the lowest branches, and can make a real mode imaginary. At ζ = 0 the longitudinal modes have their shift for that direction.", "The remaining notes are on the crystal's structure and ground state.", "In our tests on oxides, the gap in r²SCAN with a U missed measured ones by 0.5 eV on average, and was about as often too wide as too narrow.", "r²SCAN+U can choose the wrong magnetic order, or give one to a crystal that really has none."], "caution": "The crystal's structure or ground state is in some doubt; see the notes after the results.", "values": {"has_imaginary_modes": false, "highest_frequency_cm-1": 820, "optical_frequencies_at_gamma_cm-1": [43, 71, 71, 79, 82, 82, 86, 96, 109, 109, 110, 115, 122, 122, 122, 122, 138, 138, 140, 140, 151, 171, 175, 175, 176, 176, 181, 188, 188, 203, 208, 237, 237, 247, 255, 265, 265, 270, 270, 280, 299, 320, 320, 341, 350, 359, 365, 365, 382, 382, 383, 387, 392, 402, 402, 405, 408, 410, 426, 426, 463, 478, 492, 492, 495, 515, 515, 519, 545, 557, 557, 561, 599, 724, 724, 739, 757, 757, 771, 783, 820], "frequencies_at_zone_boundary_cm-1": {"M": [24, 24, 49, 49, 59, 59, 69, 69, 70, 70, 107, 107, 108, 108, 119, 119, 129, 129, 138, 138, 145, 145, 147, 147, 173, 173, 176, 176, 183, 183, 190, 190, 193, 193, 234, 234, 251, 251, 256, 256, 269, 269, 290, 290, 320, 320, 354, 354, 363, 363, 372, 372, 388, 388, 397, 397, 405, 405, 407, 407, 420, 420, 424, 424, 492, 492, 507, 507, 514, 514, 540, 540, 565, 565, 570, 570, 742, 742, 757, 757, 767, 767, 810, 810], "X": [45, 45, 48, 48, 67, 67, 76, 76, 85, 85, 101, 101, 101, 101, 112, 112, 125, 125, 138, 138, 140, 140, 150, 150, 162, 162, 164, 164, 180, 180, 190, 190, 222, 222, 241, 241, 256, 256, 259, 259, 263, 263, 293, 293, 320, 320, 354, 354, 356, 356, 372, 372, 390, 390, 402, 402, 403, 403, 405, 405, 410, 410, 443, 443, 483, 483, 507, 507, 511, 511, 543, 543, 557, 557, 582, 582, 732, 732, 754, 754, 775, 775, 811, 811], "Z": [62, 62, 71, 71, 80, 80, 91, 91, 99, 99, 100, 100, 111, 111, 122, 122, 133, 133, 135, 135, 153, 153, 156, 156, 157, 157, 186, 186, 207, 207, 210, 210, 215, 215, 217, 217, 233, 233, 240, 240, 243, 243, 254, 254, 364, 364, 369, 369, 380, 380, 381, 381, 396, 396, 403, 403, 403, 403, 427, 427, 478, 478, 481, 481, 483, 483, 486, 486, 519, 519, 544, 544, 561, 561, 629, 629, 723, 723, 754, 754, 756, 756, 794, 794], "R": [65, 65, 72, 72, 77, 77, 82, 82, 97, 97, 106, 106, 107, 107, 110, 110, 136, 136, 138, 138, 164, 164, 165, 165, 173, 173, 177, 177, 193, 193, 196, 196, 212, 212, 214, 214, 239, 239, 240, 240, 253, 253, 253, 253, 365, 365, 366, 366, 386, 386, 388, 388, 394, 394, 399, 399, 407, 407, 412, 412, 478, 478, 480, 480, 487, 487, 488, 488, 529, 529, 535, 535, 574, 574, 595, 595, 732, 732, 752, 752, 775, 775, 782, 782], "A": [73, 73, 73, 73, 76, 76, 76, 76, 92, 92, 92, 92, 130, 130, 130, 130, 130, 130, 130, 130, 153, 153, 153, 153, 170, 170, 170, 170, 212, 212, 212, 212, 213, 213, 213, 213, 239, 239, 239, 239, 247, 247, 247, 247, 376, 376, 376, 376, 376, 376, 376, 376, 400, 400, 400, 400, 406, 406, 406, 406, 484, 484, 484, 484, 485, 485, 485, 485, 537, 537, 537, 537, 572, 572, 572, 572, 750, 750, 750, 750, 775, 775, 775, 775]}, "dispersion_cm-1": {"(ζ, 0, 0)": {"ζ = 0": [0, 0, 0, 43, 71, 71, 79, 82, 86, 88, 96, 109, 109, 110, 115, 122, 122, 122, 122, 138, 139, 140, 140, 151, 171, 175, 175, 175, 175, 181, 188, 195, 203, 208, 237, 247, 247, 255, 265, 268, 270, 270, 280, 299, 320, 320, 341, 350, 359, 365, 378, 382, 383, 387, 392, 396, 402, 402, 405, 408, 410, 426, 426, 463, 478, 492, 492, 495, 515, 519, 539, 545, 557, 561, 561, 599, 724, 739, 752, 757, 771, 783, 793, 820], "ζ = 1/4*": [24, 30, 38, 46, 63, 73, 79, 80, 83, 91, 97, 105, 106, 110, 112, 113, 123, 125, 128, 137, 139, 143, 144, 150, 166, 168, 170, 174, 178, 179, 182, 198, 213, 216, 238, 246, 251, 258, 260, 261, 267, 268, 286, 298, 320, 320, 346, 351, 357, 365, 373, 376, 388, 389, 396, 399, 403, 403, 405, 407, 409, 420, 431, 458, 476, 490, 499, 501, 513, 517, 540, 544, 555, 560, 569, 594, 726, 737, 753, 757, 769, 781, 800, 818], "ζ = 1/2": [45, 45, 48, 48, 67, 67, 76, 76, 85, 85, 101, 101, 101, 101, 112, 112, 125, 125, 138, 138, 140, 140, 150, 150, 162, 162, 164, 164, 180, 180, 190, 190, 222, 222, 241, 241, 256, 256, 259, 259, 263, 263, 293, 293, 320, 320, 354, 354, 356, 356, 372, 372, 390, 390, 402, 402, 403, 403, 405, 405, 410, 410, 443, 443, 483, 483, 507, 507, 511, 511, 543, 543, 557, 557, 582, 582, 732, 732, 754, 754, 775, 775, 811, 811]}, "(ζ, ζ, 0)": {"ζ = 0": [0, 0, 0, 43, 71, 71, 79, 82, 86, 88, 96, 109, 109, 110, 115, 122, 122, 122, 122, 138, 139, 140, 140, 151, 171, 175, 175, 175, 175, 181, 188, 195, 203, 208, 237, 247, 247, 255, 265, 268, 270, 270, 280, 299, 320, 320, 341, 350, 359, 365, 378, 382, 383, 387, 392, 396, 402, 402, 405, 408, 410, 426, 426, 463, 478, 492, 492, 495, 515, 519, 539, 545, 557, 561, 561, 599, 724, 739, 752, 757, 771, 783, 793, 820], "ζ = 1/4*": [15, 32, 49, 56, 59, 71, 71, 78, 80, 81, 98, 105, 106, 111, 111, 118, 124, 127, 131, 139, 139, 141, 148, 150, 164, 164, 171, 176, 182, 182, 183, 190, 203, 224, 238, 242, 250, 255, 259, 261, 262, 270, 288, 296, 320, 320, 349, 352, 356, 367, 369, 381, 383, 393, 395, 400, 403, 404, 405, 405, 409, 423, 425, 451, 480, 492, 502, 503, 515, 515, 539, 544, 555, 564, 569, 587, 731, 744, 746, 758, 767, 779, 804, 816], "ζ = 1/2": [24, 24, 49, 49, 59, 59, 69, 69, 70, 70, 107, 107, 108, 108, 119, 119, 129, 129, 138, 138, 145, 145, 147, 147, 173, 173, 176, 176, 183, 183, 190, 190, 193, 193, 234, 234, 251, 251, 256, 256, 269, 269, 290, 290, 320, 320, 354, 354, 363, 363, 372, 372, 388, 388, 397, 397, 405, 405, 407, 407, 420, 420, 424, 424, 492, 492, 507, 507, 514, 514, 540, 540, 565, 565, 570, 570, 742, 742, 757, 757, 767, 767, 810, 810]}, "(0, 0, ζ)": {"ζ = 0": [0, 0, 0, 43, 71, 71, 79, 82, 82, 86, 96, 109, 109, 113, 115, 122, 122, 122, 122, 138, 138, 140, 140, 151, 171, 175, 175, 175, 175, 186, 188, 188, 203, 208, 237, 237, 247, 255, 265, 265, 270, 270, 280, 299, 320, 320, 341, 350, 363, 365, 365, 382, 382, 383, 387, 392, 402, 402, 408, 410, 426, 426, 463, 478, 492, 492, 495, 515, 515, 519, 545, 557, 557, 561, 599, 637, 724, 724, 739, 757, 757, 771, 783, 820], "ζ = 1/4*": [33, 33, 51, 75, 82, 82, 84, 87, 87, 96, 101, 108, 108, 115, 115, 118, 122, 128, 131, 140, 140, 147, 147, 148, 170, 179, 180, 180, 188, 190, 191, 191, 203, 216, 227, 227, 237, 245, 249, 249, 259, 259, 269, 287, 343, 343, 347, 362, 372, 372, 380, 383, 383, 384, 389, 390, 410, 422, 422, 441, 455, 455, 463, 469, 485, 485, 491, 501, 510, 510, 546, 555, 555, 569, 611, 636, 723, 723, 744, 756, 756, 765, 784, 811], "ζ = 1/2": [62, 62, 71, 71, 80, 80, 91, 91, 99, 99, 100, 100, 111, 111, 122, 122, 133, 133, 135, 135, 153, 153, 156, 156, 157, 157, 186, 186, 207, 207, 210, 210, 215, 215, 217, 217, 233, 233, 240, 240, 243, 243, 254, 254, 364, 364, 369, 369, 380, 380, 381, 381, 396, 396, 403, 403, 403, 403, 427, 427, 478, 478, 481, 481, 483, 483, 486, 486, 519, 519, 544, 544, 561, 561, 629, 629, 723, 723, 754, 754, 756, 756, 794, 794]}}, "density_of_states": {"bin_width_cm-1": 50, "percent_of_modes": [2, 11, 14, 11, 9, 5, 2, 12, 7, 7, 5, 5, 1, 0, 3, 6, 1]}, "mean_frequency_cm-1": 325, "mean_frequency_by_element_cm-1": {"Mn": 195, "As": 222, "O": 410}, "debye_temperature_of_the_mean_frequency_K": 624, "widest_gap_cm-1": 86, "branch_groups": [{"branches": 44, "range_cm-1": [0, 299], "kinetic_energy_percent": {"As": 42, "O": 34, "Mn": 24}}, {"branches": 32, "range_cm-1": [320, 637], "kinetic_energy_percent": {"O": 82, "As": 15}}, {"branches": 8, "range_cm-1": [723, 820], "kinetic_energy_percent": {"O": 87, "As": 13}}], "zero_point_energy_meV_per_atom": 60.5, "vibrational_free_energy_meV_per_atom": {"50 K": 60, "100 K": 58, "200 K": 46, "298 K": 26, "600 K": -71, "1000 K": -256}, "vibrational_entropy_J_per_K_mol_atoms": {"50 K": 2.1, "100 K": 6.8, "200 K": 15.6, "298 K": 22.8, "600 K": 38.1, "1000 K": 50.3}, "isochoric_heat_capacity_J_per_K_mol_atoms": {"50 K": 4.2, "100 K": 9.4, "200 K": 16.2, "298 K": 19.7, "600 K": 23.3, "1000 K": 24.3}, "isochoric_specific_heat_at_298_K_J_per_g_K": 0.514, "mean_on_site_force_constant_N_per_m": {"Mn": 153, "As": 351, "O": 198}, "rms_displacement_along_one_axis_at_298_K_Å": {"Mn": 0.096, "As": 0.099, "O": 0.115}, "rms_displacement_along_one_axis_at_0_K_Å": {"Mn": 0.045, "As": 0.042, "O": 0.063}, "rms_displacement_by_axis_at_298_K_Å": {"Mn": {"c": 0.08, "perpendicular to c": 0.104}, "As": {"c": 0.09, "perpendicular to c": 0.103}, "O": {"c": 0.089, "perpendicular to c": 0.126}}}, "structure": {"cell": {"a": 8.632, "c": 5.705}, "sites": [["Mn", "4d", 0, 0.5, 0.25], ["As", "8h", 0.1752, 0.1909, 0], ["O", "8g", 0.1851, 0.6851, 0.25], ["O", "8h", 0.1423, 0.3884, 0]], "relaxed_in": "r²SCAN+U (U = 1.7 eV on Mn)", "starting_structure": "a calculated one from the Materials Project"}, "ground_state": {"method": "r²SCAN+U", "program": "dft", "energy_above_hull_meV_per_atom": 18, "magnetic_order": "antiferromagnetic"}, "notes_on_the_results": {"notes": ["The optical frequencies at Γ are without the shift of the longitudinal modes, which takes none above the highest.", "The zone's boundary is listed only where a wave doubles the cell. The softest mode there has 46% of its kinetic energy on As, 32% on Mn and 22% on O, and moves the atoms mostly perpendicular to c. Mn moves furthest.", "The forces are those of its calculated antiferromagnetic order at 0 K.", "The remaining notes are on the crystal's structure and ground state.", "The crystal lies 18 meV per atom above another structure of this formula, one from our own calculations in space group C2."]}, "run_times": {"this_property": ["r²SCAN+U single point, 58 runs (spin-polarised): from 32 s (28 atoms, 64 k-points) to 1.9 min (56 atoms, 32 k-points) on 16 vCPUs (AMD EPYC), summing to 77 min.", "PBEsol+U single point, 2 runs (28 atoms, spin-polarised): 23 s (24 k-points) and 58 s (90 k-points) on 4 vCPUs (AMD EPYC).", "PBEsol+U relaxation (28 atoms, 24 k-points, spin-polarised, 6 steps): 20 s on 16 vCPUs (AMD EPYC).", "PBEsol+U single point with band energies, 2 runs (28 atoms, 90 k-points, spin-polarised): 29 s (bands at 22 k-points) and 43 s (bands at 59 k-points) on 16 vCPUs (AMD EPYC).", "PBEsol+U DFPT permittivity and Born charges with their ground state (28 atoms, 54 k-points, further k-points of its own for the field's response, spin-polarised): 87 s on 16 vCPUs (AMD EPYC).", "phonopy, phonon spectrum and thermal properties from given force constants (28 atoms): 5 s on 4 vCPUs (AMD EPYC).", "phonopy, phonon density of states from given force constants (28 atoms): 3 s on 4 vCPUs (AMD EPYC).", "phonopy, phonon dispersion from given force constants (28 atoms): 2 s on 4 vCPUs (AMD EPYC).", "Together these used 21 vCPU-hours."]}}